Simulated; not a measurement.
{"formula": "LaScMg6", "space_group": "P4/mmm", "property": "electric field gradients and quadrupole couplings", "method": {"name": "r²SCAN", "program": "dft", "known_error": "In our tests on 74 crystals, 83 quadrupole couplings of various elements lay typically 10% from the measured ones, and within 25% four times in five, though small ones can be far off."}, "notes": ["The gradients are for atoms at rest. Vzz is the tensor's principal value of largest size. A coupling is the size of eQVzz/h, for the isotope's tabulated quadrupole moment Q (Stone, IAEA, INDC(NDS)-0833, 2021). A site's number counts its element's sites in the structure's order."], "caution": "Some of these results are doubtful; see the notes after them.", "values": {"sites": {"La": {"Vzz_1e21_V_per_m2": -3.62, "asymmetry": 0.0, "isotope": "139La", "quadrupole_coupling_size_MHz": 18.0, "highest_NQR_line_MHz": 3.86}, "Sc": {"Vzz_1e21_V_per_m2": -2.5, "asymmetry": 0.0, "Vzz_axis": "along c", "isotope": "45Sc", "quadrupole_coupling_size_MHz": 13.3, "highest_NQR_line_MHz": 2.85}, "Mg1": {"Vzz_1e21_V_per_m2": 0.88, "asymmetry": 0.0, "isotope": "25Mg", "quadrupole_coupling_size_MHz": 4.25, "highest_NQR_line_MHz": 1.28}, "Mg2": {"Vzz_1e21_V_per_m2": 1.85, "asymmetry": 0.0, "isotope": "25Mg", "quadrupole_coupling_size_MHz": 8.92, "highest_NQR_line_MHz": 2.68}, "Mg3": {"Vzz_1e21_V_per_m2": -0.49, "asymmetry": 0.64, "isotope": "25Mg", "quadrupole_coupling_size_MHz": 2.35, "highest_NQR_line_MHz": 0.661}}}, "structure": {"cell": {"a": 4.931, "c": 8.395}, "sites": [["La", "1a", 0, 0, 0], ["Sc", "1b", 0, 0, 0.5], ["Mg", "1c", 0.5, 0.5, 0], ["Mg", "1d", 0.5, 0.5, 0.5], ["Mg", "4i", 0, 0.5, 0.2701]], "relaxed_in": "r²SCAN", "starting_structure": "a calculated one from the Alexandria database"}, "ground_state": {"method": "r²SCAN", "program": "dft", "energy_above_hull_meV_per_atom": 75, "magnetic_order": "none"}, "notes_on_the_results": {"notes": ["At La, Mg1, Mg2 and Mg3, a coarser mesh of k-points may change the gradient by up to a quarter, or by 0.04 × 10²¹ V/m² where it is small.", "The remaining notes are on the crystal's structure and ground state.", "Another structure of this formula, one from OQMD in space group P4/mmm too but with its atoms arranged differently, lies 51 meV per atom below the crystal."]}, "run_times": {"this_property": ["r²SCAN single point with electric field gradients (8 atoms, 1,960 k-points): 8 s on 16 vCPUs (AMD EPYC).", "r²SCAN single point with electric field gradients (8 atoms, 968 k-points): 28 s on 4 vCPUs (Intel Xeon).", "Together these used 4.0 vCPU-minutes."]}}